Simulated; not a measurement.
{"formula": "NaYbF4", "space_group": "P1", "property": "band gap", "method": {"name": "HSE06, without phonons or spin–orbit coupling", "program": "dft", "known_error": "In our tests HSE06 gave no result for about one crystal in 500."}, "notes": ["The remaining notes are on the crystal's structure and ground state.", "r²SCAN binds trivalent Yb too weakly, by about 0.6 eV for each Yb atom beyond its usual error, and divalent YbCl₂ by 0.4, in our tests against measurement. It also puts Yb's filled 4f levels too high, which narrows the gap of a compound of divalent Yb or closes it.", "Beside the open 4f shell of trivalent Ce, Eu or Yb, the gap in r²SCAN usually opens at the 4f levels, and was 4 to 8 times too narrow in our tests on five oxides.", "With spin–orbit coupling a gap in r²SCAN is usually too narrow, so it needn't be nearer the real one than the gap without.", "r²SCAN can choose the wrong magnetic order, or give one to a crystal that really has none."], "caution": "The crystal's structure or ground state is in some doubt; see the notes after the results.", "values": {"band_gap_eV": null}, "structure": {"cell": {"a": 5.919, "b": 6.844, "c": 6.847, "alpha": 60.95, "beta": 64.5, "gamma": 64.4}, "sites": [["Na", "1a", 0, 0, 0], ["Na", "1a", -0.0007, 0.4806, 0.4894], ["Na", "1a", 0.6649, 0.4217, 0.2315], ["Yb", "1a", 0.3353, 0.4949, 0.823], ["Yb", "1a", 0.3342, 0.9975, 0.319], ["Yb", "1a", 0.6704, 0.9159, 0.73], ["F", "1a", 0.0897, 0.7339, 0.5525], ["F", "1a", 0.0935, 0.2404, 0.0667], ["F", "1a", 0.3153, 0.8839, 0.7035], ["F", "1a", 0.3137, 0.3772, 0.2008], ["F", "1a", 0.3793, 0.2749, 0.6399], ["F", "1a", 0.3883, 0.819, 0.0927], ["F", "1a", 0.5845, 0.6254, 0.4541], ["F", "1a", 0.6091, 0.1297, 0.9457], ["F", "1a", 0.6931, 0.5424, 0.8245], ["F", "1a", 0.695, 0.0041, 0.3592], ["F", "1a", 0.931, 0.1558, 0.5186], ["F", "1a", 0.9299, 0.7024, 0.9733]], "relaxed_in": "r²SCAN", "starting_structure": "a guess, made by putting other elements into another crystal's structure, and relaxing or resizing it with learned potentials"}, "ground_state": {"method": "r²SCAN", "program": "dft", "energy_above_hull_meV_per_atom": 5, "band_gap_eV": 1.11, "band_gap_with_spin_orbit_eV": 0.79, "magnetic_order": "ferromagnetic", "kind_of_order_is_decided_in_this_method": false}, "notes_on_the_results": {"notes": ["HSE06 gave no result. The electrons did not reach self-consistency.", "The remaining notes are on the crystal's structure and ground state.", "The crystal lies 5 meV per atom above another structure of this formula, one from the Materials Project in space group I4_1/amd.", "The magnetic order is undecided, since the lowest states are too close to rank with confidence."]}, "run_times": {"this_property": ["HSE06 single point with band energies, with its SCF unconverged, 2 runs (18 atoms, 36 k-points, bands at 7 k-points, spin-polarised): 2.4 to 3.1 min each on 16 vCPUs (Intel Xeon)."]}}